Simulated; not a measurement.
{"formula": "Rh3PdB2", "space_group": "C2/m", "property": "orbital make-up of the electronic states", "method": {"name": "r²SCAN, with Löwdin's projections of the states", "program": "our DFT code", "known_error": "In our tests on 61 crystals, our DFT code and VASP agreed within 0.05 eV on a centre and 1 point on a share nine times in ten, but another choice of orbitals often changes a share by 10 to 60% of itself, and typically moves a centre by 0.1 eV, or by 0.3 for an early metal's d and 0.7 for a metal's p."}, "notes": ["Our DFT code projects the states on free atoms' orbitals, made orthogonal by Löwdin's method, and our own script averages over energy, so counts and shares are approximate.", "A shell's centre is the mean energy of the middle 80% of its filled states, over all its element's atoms, and its marks are the means around their 10% and 90% points. Its count includes its share of the bonds, so a formally empty shell has one too.", "Energies are from the Fermi level, and states are counted down to −12 eV, or −17 for B 2p. A shell may have gaps between its marks, so its centre is a mean and needn't be a level. Weight in a distant band can pull a mark far out, and the centre too.", "Densities of states are of both spins, and are converged to about 5%, except beside narrow peaks and in dips. Those at the Fermi level are averaged over about 0.1 eV, so beside a steep edge they take in its tail.", "The rest of the states lies in shells that aren't named, such as most elements' outer s, or in no orbital, as between the atoms. Most metals' empty p shells aren't projected on, so their neighbours' counts and shares take in part of that weight."], "values": {"filled_shells": {"Rh 4d": {"electrons_per_atom": 8.2, "centre_eV": -2.91, "lower_mark_eV": -5.9, "upper_mark_eV": -0.7}, "Pd 4d": {"electrons_per_atom": 9.2, "centre_eV": -2.9, "lower_mark_eV": -5.1, "upper_mark_eV": -1.0}, "B 2p": {"electrons_per_atom": 2.3, "centre_eV": -4.49, "lower_mark_eV": -6.1, "upper_mark_eV": -1.6}}, "states_at_the_fermi_level_per_eV_per_atom": 0.6, "mean_states_per_eV_per_atom_in_ranges_from_the_fermi_level": {"−1.5 to 0 eV": 1.08, "−0.3 to 0 eV": 0.58, "0 to 0.3 eV": 0.55, "0 to 1.5 eV": 0.32}, "shares_at_the_fermi_level_percent": {"Rh 4d": 70, "Pd 4d": 12, "B 2p": 10, "the rest": 9}, "states_at_the_fermi_level_per_eV_per_atom_of_its_element": {"Rh 4d": 0.84, "Pd 4d": 0.45, "B 2p": 0.17}}, "structure": {"cell": {"a": 12.146, "b": 3.269, "c": 8.219, "beta": 116.69}, "sites": [["Rh", "4i", 0.0705, 0, 0.1823], ["Rh", "4i", 0.179, 0, 0.5474], ["Rh", "4i", 0.2906, 0, 0.9115], ["Pd", "4i", 0.435, 0, 0.2992], ["B", "4i", 0.1182, 0, 0.9335], ["B", "4i", 0.3694, 0, 0.6358]], "relaxed_in": "r²SCAN", "starting_structure": "a calculated one from the Alexandria database"}, "ground_state": {"method": "r²SCAN", "program": "our DFT code", "energy_above_hull_meV_per_atom": 38, "magnetic_order": "none"}, "notes_on_the_results": {"notes": ["Within 1.5 eV of the Fermi level the density of states, per eV and atom and averaged over about 0.1 eV, is highest (1.60) at −1.05 eV. Within 1.5 eV of the Fermi level it is lowest (0.24) at +0.70 eV."]}, "run_times": {"this_property": ["Our DFT code, r²SCAN single point with density of states (12 atoms, 12×12×12 k-mesh, 22×22×22 k-mesh for the density of states): 5.1 min on 16 vCPUs (Intel Xeon)."]}}